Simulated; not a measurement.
{"series": "Ta(CH3NCH2)(N(CH3)2)* → Ta(N(CH3)2)* + CH3NCH2*, on the clean faces of conductors", "what_changes": "the face", "about": "These values are gathered from the members' own records, and the series may have further members that aren't given here. A pair of members is compared in the methods that have both. The methods disagree on it if two put it in opposite orders, each by more than any stated margin, and it's otherwise too close to tell if one is within that margin. Signs are counted likewise. A percentage is null where the mean size is within the margin. Agreement between methods doesn't show that they're right.", "quantities": [{"quantity": "the reaction's energy, in eV", "methods_and_checks": ["Plane-wave PAW DFT. rev-vdW-DF2 made the structures and vibrations, from starts that learned potentials proposed, and r²SCAN+rVV10, optB88-vdW and RPBE are single points on those structures. optB88-vdW is close kin to rev-vdW-DF2, so their agreement shows little, and RPBE has no dispersion, so it binds large fragments too weakly. A star marks what is adsorbed. Each fragment is alone in its cell on a clean face, where a film that grows is crowded and rough. Energies are electronic, with no zero-point energy unless they say so. Against 9 binding energies of H, O and small molecules on Ru, Rh and Ir, derived from measurements, the mean absolute error was 0.33 eV (29% of the mean size) in rev-vdW-DF2, 0.49 (43%) in r²SCAN+rVV10, 0.33 (29%) in optB88-vdW and 0.29 (25%) in RPBE. In rev-vdW-DF2, all of them were too strong. RPBE's error is mostly that of NH₃ and two alkanes, which it binds too weakly or not at all. In rev-vdW-DF2, 7 differences between them of over 0.2 eV (0.61 on average) were 25% off, and 100% had the right sign. So rev-vdW-DF2 missed our pass mark (0.2 eV and 25%, with differences under 50% off and 85% right in sign). Trends between faces are barely tested. No measured case had a halogen, a precursor or a large ligand, or was on Mo or a compound. In all 26 whole reactions that were checked against tabulated enthalpies (of metal halides, carbonyls and RuO₄), all four methods put the way from the gaseous precursor to the film too far uphill, by a mean 1.6 to 1.9 eV a molecule (47% to 57% of the mean size). Their spread doesn't show this error, and how it's shared among the steps is unknown."], "members": [{"member": "Al₃Ta(110)", "rev-vdW-DF2": 1.34, "r²SCAN+rVV10": 1.41, "optB88-vdW": 1.31, "RPBE": 1.0}, {"member": "TaSi₂(10-12)", "rev-vdW-DF2": 0.1, "r²SCAN+rVV10": 0.06, "optB88-vdW": 0.11, "RPBE": -0.12}, {"member": "ε-TaN(10-11)", "rev-vdW-DF2": -0.06, "r²SCAN+rVV10": -0.09, "optB88-vdW": 0.0, "RPBE": -0.3}], "agreement": {"margin": 0.05, "all methods but RPBE": {"on_each_member's_sign": {"agree": 2, "disagree": 0, "too_close_to_tell": 1}, "on_each_pair's_order": {"agree": 3, "disagree": 0}}, "all methods": {"on_each_member's_sign": {"agree": 1, "disagree": 1, "too_close_to_tell": 1}, "on_each_pair's_order": {"agree": 3, "disagree": 0}}, "r²SCAN+rVV10 against rev-vdW-DF2": {"on_each_member's_sign": {"agree": 3, "disagree": 0}, "on_each_pair's_order": {"agree": 3, "disagree": 0}, "mean_difference": 0.0, "mean_absolute_difference_as_percent_of_the_mean_size": 9.3, "mean_absolute_difference_in_changes_between_members_as_percent_of_their_mean_size": 7.9}, "optB88-vdW against rev-vdW-DF2": {"on_each_member's_sign": {"agree": 2, "disagree": 0, "too_close_to_tell": 1}, "on_each_pair's_order": {"agree": 3, "disagree": 0}, "mean_difference": 0.0133, "mean_absolute_difference_as_percent_of_the_mean_size": 6.7, "mean_absolute_difference_in_changes_between_members_as_percent_of_their_mean_size": 6.4}, "RPBE against rev-vdW-DF2": {"on_each_member's_sign": {"agree": 2, "disagree": 1}, "on_each_pair's_order": {"agree": 3, "disagree": 0}, "mean_difference": -0.267, "mean_absolute_difference_as_percent_of_the_mean_size": 53.3, "mean_absolute_difference_in_changes_between_members_as_percent_of_their_mean_size": 8.6}}}, {"quantity": "the barrier, as the rise from the reactants to the highest of them, the top and the products, in eV", "methods_and_checks": ["Plane-wave PAW DFT. rev-vdW-DF2 made the structures and vibrations, from starts that learned potentials proposed, and r²SCAN+rVV10, optB88-vdW and RPBE are single points on those structures. optB88-vdW is close kin to rev-vdW-DF2, so their agreement shows little, and RPBE has no dispersion, so it binds large fragments too weakly. A star marks what is adsorbed. Each fragment is alone in its cell on a clean face, where a film that grows is crowded and rough. Energies are electronic, with no zero-point energy unless they say so. Against 15 barriers of small molecules on Ru, Rh, Ir and NiAl, derived from measurements (three are those of functionals that match molecular beams, one of them RPBE), the mean absolute error was 0.41 eV (46% of the mean size) in rev-vdW-DF2, 0.50 (55%) in r²SCAN+rVV10, 0.35 (39%) in optB88-vdW and 0.16 (18%) in RPBE. On average rev-vdW-DF2 put the 7 from the gas 0.56 eV (77%) too low, the 5 splittings on the surface 0.29 eV (31%) too low and the 3 recombinations 0.28 eV (22%) too high. In rev-vdW-DF2, 29 differences between them of over 0.2 eV (0.87 on average) were 58% off, and 86% had the right sign. So rev-vdW-DF2 missed our pass mark (0.2 eV and 25%, with differences under 50% off and 85% right in sign). RPBE met it. Trends between faces are barely tested. No measured case had a halogen, a precursor or a large ligand, or was on Mo or a silicide. In all 26 whole reactions that were checked against tabulated enthalpies (of metal halides, carbonyls and RuO₄), all four methods put the way from the gaseous precursor to the film too far uphill, by a mean 1.6 to 1.9 eV a molecule (47% to 57% of the mean size). Their spread doesn't show this error, and how it's shared among the steps is unknown."], "members": [{"member": "Al₃Ta(110)", "rev-vdW-DF2": 1.94, "r²SCAN+rVV10": 2.08, "optB88-vdW": 1.94, "RPBE": 1.85}, {"member": "TaSi₂(10-12)", "note": "On a rigid slab the saddle has no imaginary mode, so its lowest one is left out of the rates. ", "rev-vdW-DF2": 1.23, "r²SCAN+rVV10": 1.35, "optB88-vdW": 1.22, "RPBE": 1.05}, {"member": "ε-TaN(10-11)", "rev-vdW-DF2": 0.82, "r²SCAN+rVV10": 0.92, "optB88-vdW": 0.78, "RPBE": 0.85}], "agreement": {"margin": 0.05, "all methods but RPBE": {"on_each_member's_sign": {"agree": 3, "disagree": 0}, "on_each_pair's_order": {"agree": 3, "disagree": 0}}, "all methods": {"on_each_member's_sign": {"agree": 3, "disagree": 0}, "on_each_pair's_order": {"agree": 3, "disagree": 0}}, "r²SCAN+rVV10 against rev-vdW-DF2": {"on_each_member's_sign": {"agree": 3, "disagree": 0}, "on_each_pair's_order": {"agree": 3, "disagree": 0}, "mean_difference": 0.12, "mean_absolute_difference_as_percent_of_the_mean_size": 9.0, "mean_absolute_difference_in_changes_between_members_as_percent_of_their_mean_size": 3.6}, "optB88-vdW against rev-vdW-DF2": {"on_each_member's_sign": {"agree": 3, "disagree": 0}, "on_each_pair's_order": {"agree": 3, "disagree": 0}, "mean_difference": -0.0167, "mean_absolute_difference_as_percent_of_the_mean_size": 1.3, "mean_absolute_difference_in_changes_between_members_as_percent_of_their_mean_size": 3.6}, "RPBE against rev-vdW-DF2": {"on_each_member's_sign": {"agree": 3, "disagree": 0}, "on_each_pair's_order": {"agree": 3, "disagree": 0}, "mean_difference": -0.08, "mean_absolute_difference_as_percent_of_the_mean_size": 7.5, "mean_absolute_difference_in_changes_between_members_as_percent_of_their_mean_size": 18.7}}}]}